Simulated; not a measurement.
{"material": "amorphous SiO₂/largely crystalline HfO₂ with an oxide layer of 50% Hg and 50% Ta", "family": "dipole layers between amorphous silica and largely crystalline hafnia", "design": {"dopant": "Hg", "codopant": "Ta", "share": 50}, "added_cations_1e14_per_cm2": {"Hg": 3.63, "Ta": 3.63}, "method": "Learned potentials made this structure. NEP89 quenched the two films, and PET-MAD relaxed them, and then, with every mass set to 25 u, melted the middle of the stack at 5000 K, held it at 3200 K for 4.5 ps, cooled it to 1400 K in 9 ps and then to 100 K, and relaxed it. r²SCAN at 500 eV (PAW, Γ point, dipole correction) then relaxed it for up to 12 steps, towards 0.12 eV/Å. Atoms tagged 0 stayed where the potentials put them, and those tagged 2 moved as one body. The undoped stacks' and crystalline oxides' values were calculated beforehand in the DFT code, with the same PAW files. A threshold shift is the vacuum step of a blank, which is the same stack with a layer of HfO₂, less this stack's.", "check_against_measurements": "This method missed its check: for six elements, differences between mean shifts were 0.32 V off, where 0.25 was allowed and predicting no change gives 0.44. That supports a large change's direction, and not its size. The other quantities are unchecked. No measured shift was compared for Hg.", "limits": "There is no silicon channel, gate metal or fixed charge, and the layer was put at the interface by hand. The potentials have no explicit long-range electrostatics. PET-MAD's energies favour large dipoles more than r²SCAN's do, so it probably exaggerates differences between layers. The slab's free faces can set its gap. The melt's height is fixed by an assumed volume for each oxide, which the added thickness mostly repeats.", "note": "This is one small glass. Its step scatters from glass to glass by 0.6 to 1.2 V, depending on the layer, so only the mean of many is a prediction. A state's shares are as the DFT code divides it among the atoms, and another division would give other shares.", "zero_of_the_shifts": "The blank only adds HfO₂ to HfO₂, which should shift nothing, yet its vacuum step lies 0.26 ± 0.05 V from that of the stack with no layer, for an unknown cause. So the zero of these shifts is unsure by about that much, and those from the blank were mostly more negative than the measured ones.", "r2SCAN": {"vacuum_step_hafnia_less_silica_eV": -0.613, "slab_gap_eV": 2.443, "highest_filled_state_shares": {"O": 0.96, "Si": 0.0, "Hf": 0.03, "Ta": 0.02, "Hg": 0.0}, "lowest_empty_state_shares": {"O": 0.45, "Si": 0.02, "Hf": 0.05, "Ta": 0.03, "Hg": 0.45}, "threshold_shift_V": -0.558, "largest_force_left_eV_per_angstrom": 0.103, "dopants": {"Hg": {"effective_coordination_number": 2.19, "oxygen_bond_angstrom": 2.034, "share_of_its_oxygens_on_Si": 0.11, "share_of_its_oxygens_on_Hf": 0.56}, "Ta": {"effective_coordination_number": 5.0, "oxygen_bond_angstrom": 1.931, "share_of_its_oxygens_on_Si": 0.0, "share_of_its_oxygens_on_Hf": 0.8}}, "Si_O_Si_bridges": 47, "oxygens_on_one_Si": 2, "O_O_bonds": 0}, "structure_from_the_learned_potentials": {"cell_angstrom": [10.5, 10.5, 29.0], "elements": "O O O O O Si Si O O O O O O O Si O O Si O O O Si Si Si Si O O Si O O O Si O Si O O O O O O O Si O O O Si O Si O O Si Si O O Si O Si O O Si Si O O O Si O Si O O Si O Si Hf Hf Hf Hf Hf O O O O Hf O O Hf O Hf Hf Hf O O O O Hf O Hf O O O O O O O O O O O O O O O Hf Hf O Hf O Hf O O O Hf O Hf O O O O Hf O Hf O Hf Hf Hf O O O O O O O O O Hf Ta Hg O Ta Ta Hg O O O Ta Hg O O O Hg O O O O O O O", "tags": "1110111100111110000111101000101100000110110110000100000100101100011000012121212121222121221112221112222122112112122122121111221111112122122122111111111111111111111111", "positions_angstrom": [[2.443, 5.861, 12.095], [2.502, 7.441, 10.062], [2.086, 4.585, 9.824], [6.349, 4.383, 5.519], [7.087, 8.941, 9.124], [3.245, 7.138, 11.477], [1.856, 4.483, 11.43], [4.824, 6.723, 11.308], [3.03, 7.819, 5.871], [0.044, 4.913, 8.249], [10.361, 0.291, 9.73], [8.192, 3.302, 12.014], [8.644, 9.898, 11.424], [6.841, 4.971, 10.873], [2.494, 9.957, 11.759], [4.617, 9.996, 6.04], [5.6, 1.878, 5.525], [1.66, 4.864, 8.306], [2.139, 3.711, 7.273], [9.714, 3.322, 14.156], [7.394, 7.525, 11.242], [7.63, 3.614, 10.498], [2.467, 8.778, 9.145], [7.954, 4.515, 5.783], [6.282, 6.456, 10.652], [3.749, 8.804, 8.22], [10.024, 2.492, 7.205], [2.183, 3.877, 5.652], [6.61, 2.691, 9.685], [4.959, 3.397, 7.598], [0.883, 9.952, 12.06], [9.778, 3.143, 12.554], [3.728, 3.622, 5.223], [8.817, 10.15, 5.919], [9.662, 0.844, 5.188], [1.021, 2.878, 5.057], [1.15, 9.013, 8.218], [3.358, 0.755, 12.211], [6.23, 6.525, 9.035], [2.187, 6.271, 7.71], [0.309, 4.218, 11.871], [3.9, 2.166, 11.551], [5.723, 0.973, 7.998], [9.515, 8.343, 9.599], [3.12, 8.539, 12.319], [6.803, 7.678, 8.07], [1.872, 5.429, 5.244], [10.202, 9.527, 8.702], [5.679, 7.827, 6.901], [2.632, 10.019, 10.148], [5.149, 3.364, 5.971], [10.038, 2.383, 5.577], [9.385, 9.998, 7.42], [8.171, 4.303, 7.399], [5.798, 0.552, 6.416], [4.124, 2.114, 9.913], [9.48, 3.697, 8.147], [8.848, 3.365, 5.037], [10.106, 1.653, 12.009], [4.233, 8.568, 6.706], [8.131, 8.716, 10.397], [9.013, 3.444, 9.664], [7.244, 10.468, 6.036], [8.555, 5.945, 5.267], [9.135, 7.288, 5.986], [8.451, 2.884, 16.554], [5.304, 2.317, 8.806], [8.223, 7.359, 7.345], [0.26, 7.228, 6.164], [1.817, 6.752, 6.199], [8.934, 8.699, 5.184], [10.11, 0.196, 11.345], [0.926, 1.288, 23.527], [5.204, 4.737, 19.89], [3.521, 3.039, 22.442], [10.228, 8.26, 19.715], [8.769, 6.538, 22.419], [3.767, 3.052, 20.295], [2.404, 4.787, 22.146], [6.336, 3.022, 20.225], [7.649, 4.789, 22.134], [6.465, 3.348, 13.642], [4.892, 3.043, 23.915], [7.334, 10.033, 23.952], [6.186, 1.287, 23.538], [9.069, 10.016, 20.268], [3.522, 6.54, 22.439], [7.809, 3.045, 18.644], [8.767, 10.038, 22.418], [2.078, 3.036, 23.963], [8.953, 7.743, 14.535], [1.116, 3.057, 20.016], [3.428, 6.737, 16.585], [6.186, 4.788, 23.535], [10.136, 3.038, 23.894], [0.93, 4.786, 23.529], [2.661, 3.144, 16.636], [3.557, 8.347, 18.53], [3.754, 4.702, 18.437], [4.931, 1.295, 21.957], [4.931, 8.289, 21.955], [7.335, 6.538, 23.95], [2.076, 6.539, 23.956], [3.796, 10.13, 20.277], [7.65, 8.288, 22.131], [10.178, 1.292, 21.937], [10.495, 0.806, 14.9], [9.079, 3.102, 20.267], [10.179, 8.292, 21.939], [7.448, 1.678, 14.103], [5.669, 7.836, 15.058], [6.188, 8.286, 23.534], [7.598, 6.437, 18.591], [7.334, 3.04, 23.952], [0.93, 8.289, 23.526], [3.759, 6.492, 20.267], [3.519, 10.042, 22.438], [4.89, 10.042, 23.91], [5.92, 9.715, 17.161], [2.075, 10.039, 23.959], [2.688, 10.274, 18.466], [9.12, 4.89, 18.293], [5.259, 1.28, 19.855], [6.306, 9.884, 19.828], [10.137, 6.54, 23.893], [4.89, 6.54, 23.915], [5.276, 3.515, 15.098], [5.125, 8.195, 19.873], [1.05, 9.875, 19.685], [2.513, 6.46, 18.523], [0.852, 7.84, 17.82], [10.463, 4.839, 19.837], [8.767, 3.039, 22.419], [10.468, 1.198, 19.815], [2.403, 1.291, 22.144], [10.178, 4.787, 21.941], [5.8, 7.41, 18.03], [2.405, 8.292, 22.145], [4.929, 4.793, 21.956], [1.375, 1.4, 18.243], [10.134, 10.044, 23.892], [7.65, 1.288, 22.14], [9.014, 6.517, 20.25], [7.691, 10.203, 18.277], [7.294, 6.874, 14.809], [1.476, 1.932, 15.62], [3.838, 1.461, 18.418], [4.672, 8.48, 16.662], [2.536, 3.08, 18.606], [10.259, 7.852, 16.121], [2.716, 3.217, 11.916], [6.598, 1.467, 18.309], [3.24, 9.732, 16.532], [8.762, 1.426, 15.401], [4.288, 5.04, 15.88], [9.101, 1.261, 18.422], [7.033, 5.368, 13.749], [1.301, 4.756, 18.22], [9.875, 4.697, 16.103], [1.052, 6.618, 20.009], [7.674, 6.204, 16.436], [6.35, 6.509, 20.234], [8.255, 10.408, 16.288], [8.62, 8.281, 18.337], [5.257, 2.673, 12.24], [6.561, 4.66, 18.35]]}, "structure_after_r2SCAN": {"cell_angstrom": [10.5, 10.5, 29.0], "elements": "O O O O O Si Si O O O O O O O Si O O Si O O O Si Si Si Si O O Si O O O Si O Si O O O O O O O Si O O O Si O Si O O Si Si O O Si O Si O O Si Si O O O Si O Si O O Si O Si Hf Hf Hf Hf Hf O O O O Hf O O Hf O Hf Hf Hf O O O O Hf O Hf O O O O O O O O O O O O O O O Hf Hf O Hf O Hf O O O Hf O Hf O O O O Hf O Hf O Hf Hf Hf O O O O O O O O O Hf Ta Hg O Ta Ta Hg O O O Ta Hg O O O Hg O O O O O O O", "tags": "1110111100111110000111101000101100000110110110000100000100101100011000012121212121222121221112221112222122112112122122121111221111112122122122111111111111111111111111", "positions_angstrom": [[2.425, 5.809, 12.079], [2.517, 7.394, 10.042], [2.069, 4.543, 9.821], [6.349, 4.383, 5.519], [7.074, 8.938, 9.12], [3.258, 7.059, 11.452], [1.863, 4.415, 11.431], [4.83, 6.619, 11.264], [3.03, 7.819, 5.871], [0.044, 4.913, 8.249], [10.363, 0.268, 9.751], [8.19, 3.067, 11.988], [8.633, 9.862, 11.424], [6.973, 4.964, 10.884], [2.471, 9.859, 11.76], [4.617, 9.996, 6.04], [5.6, 1.878, 5.525], [1.66, 4.864, 8.306], [2.139, 3.711, 7.273], [9.642, 3.157, 14.126], [7.374, 7.506, 11.222], [7.644, 3.552, 10.513], [2.463, 8.742, 9.139], [7.954, 4.515, 5.783], [6.31, 6.4, 10.629], [3.749, 8.804, 8.22], [10.024, 2.492, 7.205], [2.183, 3.877, 5.652], [6.575, 2.71, 9.682], [4.959, 3.397, 7.598], [0.862, 9.796, 12.054], [9.775, 3.019, 12.545], [3.728, 3.622, 5.223], [8.817, 10.15, 5.919], [9.662, 0.844, 5.188], [1.021, 2.878, 5.057], [1.15, 9.013, 8.218], [3.274, 0.69, 12.213], [6.252, 6.494, 9.015], [2.187, 6.271, 7.71], [0.324, 4.103, 11.893], [3.879, 2.055, 11.519], [5.723, 0.973, 7.998], [9.506, 8.334, 9.585], [3.143, 8.458, 12.3], [6.803, 7.678, 8.07], [1.872, 5.429, 5.244], [10.202, 9.527, 8.702], [5.679, 7.827, 6.901], [2.614, 9.966, 10.157], [5.149, 3.364, 5.971], [10.038, 2.383, 5.577], [9.385, 9.998, 7.42], [8.171, 4.303, 7.399], [5.798, 0.552, 6.416], [4.086, 2.053, 9.878], [9.48, 3.697, 8.147], [8.848, 3.365, 5.037], [10.209, 1.541, 12.072], [4.233, 8.568, 6.706], [8.119, 8.693, 10.39], [9.018, 3.394, 9.654], [7.244, 10.468, 6.036], [8.555, 5.945, 5.267], [9.135, 7.288, 5.986], [7.821, 1.964, 16.347], [5.285, 2.309, 8.803], [8.223, 7.359, 7.345], [0.26, 7.228, 6.164], [1.817, 6.752, 6.199], [8.934, 8.699, 5.184], [10.116, 0.108, 11.363], [0.549, 0.3, 23.375], [4.856, 3.79, 19.754], [3.144, 2.05, 22.29], [9.892, 7.287, 19.588], [8.392, 5.55, 22.267], [3.393, 2.077, 20.141], [2.027, 3.798, 21.995], [5.952, 2.052, 20.052], [7.272, 3.801, 21.982], [6.47, 2.649, 13.707], [4.514, 2.054, 23.764], [6.956, 9.044, 23.8], [5.808, 0.298, 23.386], [8.683, 9.099, 20.084], [3.144, 5.552, 22.288], [7.391, 2.063, 18.48], [8.39, 9.05, 22.266], [1.701, 2.047, 23.812], [8.702, 7.056, 14.412], [0.756, 2.067, 19.877], [3.063, 5.768, 16.434], [5.809, 3.8, 23.384], [9.759, 2.049, 23.742], [0.553, 3.797, 23.377], [2.403, 2.175, 16.509], [3.161, 7.361, 18.403], [3.436, 3.729, 18.285], [4.554, 0.306, 21.805], [4.554, 7.3, 21.804], [6.958, 5.55, 23.798], [1.699, 5.55, 23.804], [3.427, 9.136, 20.124], [7.273, 7.299, 21.98], [9.801, 0.303, 21.786], [9.998, 0.067, 14.899], [8.713, 2.088, 20.057], [9.802, 7.304, 21.787], [7.33, 0.828, 13.909], [5.362, 7.067, 14.974], [5.81, 7.297, 23.382], [7.235, 5.499, 18.474], [6.957, 2.051, 23.8], [0.553, 7.301, 23.375], [3.397, 5.506, 20.115], [3.142, 9.053, 22.287], [4.513, 9.053, 23.759], [5.4, 8.773, 17.237], [1.698, 9.05, 23.808], [2.294, 9.288, 18.332], [8.833, 3.923, 18.062], [4.878, 0.28, 19.725], [5.963, 8.903, 19.784], [9.76, 5.551, 23.742], [4.513, 5.551, 23.764], [5.148, 2.655, 15.041], [4.75, 7.235, 19.732], [0.661, 8.925, 19.557], [2.177, 5.477, 18.387], [0.526, 6.921, 17.708], [10.125, 3.857, 19.699], [8.39, 2.051, 22.267], [10.064, 0.249, 19.621], [2.026, 0.302, 21.992], [9.801, 3.798, 21.789], [5.419, 6.414, 17.901], [2.028, 7.304, 21.994], [4.552, 3.804, 21.804], [1.005, 0.438, 18.086], [9.757, 9.056, 23.741], [7.272, 0.299, 21.989], [8.66, 5.488, 20.087], [7.316, 9.189, 18.226], [7.054, 6.208, 14.765], [1.054, 1.119, 15.55], [3.467, 0.46, 18.283], [4.26, 7.534, 16.549], [2.2, 2.105, 18.486], [9.979, 7.107, 16.0], [2.788, 3.192, 11.905], [6.25, 0.453, 18.212], [2.797, 8.744, 16.391], [8.245, 0.359, 15.457], [4.009, 4.104, 15.754], [8.768, 0.262, 18.088], [6.849, 4.689, 13.749], [0.978, 3.769, 18.109], [9.452, 3.749, 16.081], [0.692, 5.638, 19.859], [7.426, 5.454, 16.351], [5.989, 5.558, 20.113], [7.687, 9.248, 16.154], [8.291, 7.314, 18.244], [5.305, 2.391, 12.168], [6.246, 3.723, 18.219]]}, "run_times": ["melt and quench of 2 cells with the learned potential PET-MAD, 64 runs (166 atoms): 2,967 to 5,848 s each on 4 vCPUs (AMD EPYC, Intel Xeon).", "r²SCAN relaxation, 120 runs (166 atoms): 178 to 1,209 s each on 16 vCPUs (AMD EPYC, Intel Xeon).", "HSE06 single point, 3 runs (166 atoms): 631 to 930 s each on 16 vCPUs (AMD EPYC, Intel Xeon)."]}